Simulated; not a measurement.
{"property": "core-level binding energies and their shifts (XPS)", "surface": "bare Rh(111)", "species": "What this step leaves on the surface.", "step": "Dissociative adsorption, on bare Rh(111): ZnEt₂ dissociates at its bond to Et", "equation": "ZnEt₂ → ZnEt* + Et*", "notation": "A star marks what is bound to the surface. Et is ethyl.", "molecules": ["ZnEt₂, diethylzinc (DEZ)"], "structure_from": "r²SCAN+rVV10 in our DFT code relaxed it, after a search with a learned potential. In that functional the step's energy is -2.62 eV, where a negative one is downhill. That doesn't show that the step occurs, and the product may have lower forms.", "series": ["Core levels after a step on several surfaces: ZnEt₂ dissociates at its bond to Et, changing the surface", "Core levels after a step on bare Rh(111): ZnEt₂ loses one Et after another, the first as it arrives from the gas, changing the number of ligands already lost"], "slab": "The slab was cut from the bulk crystal, with 4 atomic layers. The lowest 2 are held at the bulk's places. Here its cell has 64 Rh, Zn, 4 C and 10 H in all, on 0.99 nm², which makes 1.01 of the added species per nm².", "definition": "A binding energy is the energy that takes one electron out of that atom's core shell, with the other electrons relaxed and the nuclei held, as in the main line of an X-ray photoelectron spectrum (XPS). It counts from the Fermi level. For a shift from a gas, the clean face's work function is added. A shift is this line less the other, so that a positive one is a higher binding energy. Its initial-state part is the change in the depth of the shell's Kohn–Sham level without a hole, and its final-state part is the rest, which is negative where the hole is better screened. Satellites, multiplets and vibrations are left out.", "method": "Plane-wave PAW DFT in VASP 6.6.1, in r²SCAN, RPBE and PBEsol, all on that one structure, with a cutoff of 450 eV, real-space projectors, Gaussian smearing of 0.15 eV, a Γ-centred 3×3 mesh, and the Coulomb kernel cut off across the vacuum. The PAW files are Rh, Zn, C and H. Each energy is the difference of two self-consistent total energies, with and without the hole (ΔSCF). The hole is spherical and has no spin, and the rest of the core is frozen. The runs have no spin. The electron goes to the Fermi level. Our own classical correction, for a charge and its mirror image with the calculated dipole, takes out the repulsion of the hole's periodic images. Charges are Bader's, from critic2, and count the hole's own. They're only a rough guide to a shift, since a hole makes its atom's basin swell, and the border between two atoms of one element moves easily. So a species' gain of Bader electrons overstates what the hole draws from the slab, most of all where its atom is bonded to the surface. A bond here is a distance within about 0.4 Å of the sum of two covalent radii.", "scale": "The calculation gives only differences, so each functional is made to match one measured line of each element, which no shift depends on: Zn 2p3/2 at 1021.8 eV from the Fermi level in zinc (as given by the X-Ray Data Booklet); C 1s at 290.84 eV in CH4 gas (as given by Wang and Chong, 2025); Rh 3d5/2 at 307.2 eV from the Fermi level in rhodium (as given by the X-Ray Data Booklet).", "known_errors": "Our lab check was on faces of metals, clean and with atoms or small molecules. r²SCAN missed 19 measured shifts of the substrate's own top atoms by 0.07 eV on average, or 20% of their mean size (RPBE by 0.06 eV and PBEsol by 0.06 eV), and by 0.1 at most, and had the right sign in 15 of the 15 of 0.2 eV or more. It missed 34 binding energies by 0.20 eV on average, or 0.05% (RPBE by 0.26 eV and PBEsol by 0.27 eV), and by 0.7 at most. In a change of those from one species or surface to another it missed by 0.29 eV, or 23% of the changes' mean size. That met our own marks. It had no case like this one, with such a species on this sort of substrate, so these values' errors may be larger. The scale of Zn is set in a metallic crystal, and carries over to other materials less well. On such scales r²SCAN's binding energies of gases were off from measurements by -0.1 to +0.1 eV for Sn, -1.2 to -0.3 eV for Ti, -1.1 to -0.3 eV for Cr, +0.3 to +0.4 eV for Fe and +0.2 to +0.9 eV for Co (at most 0.3%), and no other element was tested. A distance between such a line and another element's has that error too, and shifts between like compounds should be surer. On the molecules by which we chose the PAW files, r²SCAN's shifts differed on average from those of all-electron PySCF, whose whole core relaxes, by 0.14 eV for Zn (6%; 3 molecules; 0.29 eV in the final-state part alone) and 0.05 eV for C (1%; 10 molecules; 0.03 eV in the final-state part alone). No all-electron calculation has tested the frozen core of Rh. In tests on Al, Cu or Ru, a line moved by 0.02 eV on average and 0.07 at most with the holes twice as far apart, at the same coverage (6 holes, in PBEsol); by 0.01 eV on average and 0.02 at most with a finer k-mesh (6 holes, in PBEsol); by 0.04 eV on average and 0.14 at most with a cutoff of 600 eV and exact projectors (6 holes, in r²SCAN). At the top of a tall species the holes' distance moved one by 0.11 eV. No thicker slab of a metal was tested. No shift of a surface species from a free molecule was checked against measurements, and such a one also has the error of the face's vacuum level. The lines are for this coverage, and include the field of the species in the other cells. In three PBEsol tests outside metals, a quarter of the coverage moved a line by 0.14 to 0.37 eV, or 14 to 27% of the species' change to the vacuum level. A line also depends on its structure: bonds 0.02 Å shorter moved one molecule's Hf 4f by 0.22 eV.", "substrate": {"about": "Its own lines are of a hole in a supercell of 64 atoms of the bulk crystal, at the slab's calculated lattice. The scales' crystals have lattices of their own, so even a pure metal's line can differ a little from the one that sets its scale.", "binding_energy_eV": {"Rh 3d5/2": {"r²SCAN": 307.22, "RPBE": 307.22, "PBEsol": 307.22}}, "clean_face's_work_function_eV": {"r²SCAN": 5.14, "RPBE": 4.97, "PBEsol": 5.29}, "work_function_with_the_species_in_r²SCAN_eV": 4.71}, "lines": [{"line": "Zn 2p3/2", "atom": "Zn1", "which_is": "Zn in C2H5Zn, bonded to C, and to 3 Rh of the surface", "atoms_like_it_with_itself": 1, "bond_lengths_ang": {"C": [1.96], "surface Rh": [2.54, 2.59, 2.59]}, "height_over_the_clean_face's_outermost_heavy_atom_ang": 2.1, "binding_energy_eV": {"r²SCAN": 1020.76, "RPBE": 1020.79, "PBEsol": 1020.75}, "shifts": [{"from": "free ZnEt2's Zn bonded to 2 C", "eV": {"r²SCAN": -2.52, "RPBE": -2.52, "PBEsol": -2.32}, "initial-state_part_in_r²SCAN_eV": 0.58, "final-state_part_in_r²SCAN_eV": -3.1}], "in_r²SCAN": {"bader_charge_without_and_with_the_hole_e": [0.56, 0.89], "species'_gain_of_bader_electrons_with_the_hole": 0.73, "correction_for_the_hole's_images_already_included_eV": -0.01}}, {"line": "C 1s", "atom": "C2", "which_is": "C in C2H5, bonded to 2 H and C, and to Rh of the surface", "atoms_like_it_with_itself": 1, "bond_lengths_ang": {"H": [1.09, 1.1], "C": [1.51], "surface Rh": [2.08]}, "height_over_the_clean_face's_outermost_heavy_atom_ang": 2.2, "binding_energy_eV": {"r²SCAN": 282.94, "RPBE": 283.01, "PBEsol": 283.05}, "shifts": [{"from": "free ZnEt2's C bonded to 2 H, C and Zn", "eV": {"r²SCAN": -1.38, "RPBE": -1.45, "PBEsol": -1.28}, "initial-state_part_in_r²SCAN_eV": 1.5, "final-state_part_in_r²SCAN_eV": -2.88}], "in_r²SCAN": {"bader_charge_without_and_with_the_hole_e": [-0.12, -1.06], "species'_gain_of_bader_electrons_with_the_hole": 0.78, "correction_for_the_hole's_images_already_included_eV": -0.01}}, {"line": "C 1s", "atom": "C3", "which_is": "C in C2H5Zn, bonded to 2 H, C and Zn", "atoms_like_it_with_itself": 1, "bond_lengths_ang": {"H": [1.09, 1.09], "C": [1.53], "Zn": [1.96]}, "height_over_the_clean_face's_outermost_heavy_atom_ang": 3.9, "binding_energy_eV": {"r²SCAN": 282.9, "RPBE": 283.0, "PBEsol": 283.01}, "shifts": [{"from": "free ZnEt2's C bonded to 2 H, C and Zn", "eV": {"r²SCAN": -1.42, "RPBE": -1.47, "PBEsol": -1.31}, "initial-state_part_in_r²SCAN_eV": 0.85, "final-state_part_in_r²SCAN_eV": -2.27}], "in_r²SCAN": {"bader_charge_without_and_with_the_hole_e": [-0.24, -1.12], "species'_gain_of_bader_electrons_with_the_hole": 0.67, "correction_for_the_hole's_images_already_included_eV": -0.14}}, {"line": "C 1s", "atom": "C4", "which_is": "C in C2H5, bonded to 3 H and C", "atoms_like_it_with_itself": 1, "bond_lengths_ang": {"H": [1.1, 1.1, 1.1], "C": [1.51]}, "height_over_the_clean_face's_outermost_heavy_atom_ang": 2.8, "binding_energy_eV": {"r²SCAN": 283.76, "RPBE": 283.78, "PBEsol": 283.69}, "shifts": [{"from": "free ZnEt2's C bonded to 3 H and C", "eV": {"r²SCAN": -1.47, "RPBE": -1.58, "PBEsol": -1.43}, "initial-state_part_in_r²SCAN_eV": 1.07, "final-state_part_in_r²SCAN_eV": -2.54}], "in_r²SCAN": {"bader_charge_without_and_with_the_hole_e": [-0.03, -1.12], "species'_gain_of_bader_electrons_with_the_hole": 0.53, "correction_for_the_hole's_images_already_included_eV": -0.04}}, {"line": "C 1s", "atom": "C5", "which_is": "C in C2H5Zn, bonded to 3 H and C", "atoms_like_it_with_itself": 1, "bond_lengths_ang": {"H": [1.09, 1.1, 1.1], "C": [1.53]}, "height_over_the_clean_face's_outermost_heavy_atom_ang": 4.0, "binding_energy_eV": {"r²SCAN": 283.98, "RPBE": 284.05, "PBEsol": 283.94}, "shifts": [{"from": "free ZnEt2's C bonded to 3 H and C", "eV": {"r²SCAN": -1.25, "RPBE": -1.31, "PBEsol": -1.18}, "initial-state_part_in_r²SCAN_eV": 0.59, "final-state_part_in_r²SCAN_eV": -1.84}], "in_r²SCAN": {"bader_charge_without_and_with_the_hole_e": [0.04, -1.08], "species'_gain_of_bader_electrons_with_the_hole": 0.53, "correction_for_the_hole's_images_already_included_eV": -0.18}}, {"line": "Rh 3d5/2", "atom": "Rh6", "which_is": "surface Rh bonded to 9 Rh, and to Zn of the species", "atoms_like_it_with_itself": 3, "bond_lengths_ang": {"Rh": "2.65 to 2.72", "species Zn": [2.59]}, "height_over_the_clean_face's_outermost_heavy_atom_ang": 0.0, "binding_energy_eV": {"r²SCAN": 306.8, "RPBE": 306.79, "PBEsol": 306.79}, "shifts": [{"from": "the substrate's own line", "eV": {"r²SCAN": -0.42, "RPBE": -0.43, "PBEsol": -0.42}, "initial-state_part_in_r²SCAN_eV": -0.49, "final-state_part_in_r²SCAN_eV": 0.07}], "in_r²SCAN": {"bader_charge_without_and_with_the_hole_e": [-0.12, -0.22], "correction_for_the_hole's_images_already_included_eV": 0.0}}, {"line": "Rh 3d5/2", "atom": "Rh7", "which_is": "surface Rh bonded to 9 Rh, and to C of the species", "atoms_like_it_with_itself": 1, "bond_lengths_ang": {"Rh": "2.68 to 2.77", "species C": [2.08]}, "height_over_the_clean_face's_outermost_heavy_atom_ang": 0.1, "binding_energy_eV": {"r²SCAN": 307.1, "RPBE": 307.07, "PBEsol": 307.04}, "shifts": [{"from": "the substrate's own line", "eV": {"r²SCAN": -0.12, "RPBE": -0.15, "PBEsol": -0.17}, "initial-state_part_in_r²SCAN_eV": -0.37, "final-state_part_in_r²SCAN_eV": 0.25}], "in_r²SCAN": {"bader_charge_without_and_with_the_hole_e": [0.06, -0.08], "correction_for_the_hole's_images_already_included_eV": 0.0}}], "agreement_of_the_functionals": {"shifts_whose_sign_they_agree_on": 7, "shifts_whose_sign_they_disagree_on": 0, "their_mean_span": "0.13 eV, or 10% of the shifts' mean size"}, "clean_face's_top_atoms'_binding_energies_in_r²SCAN_eV": ["Rh bonded to 9 Rh, 0.0 Å deep: 306.79", "Rh bonded to 12 Rh, 2.2 Å deep: 307.41"], "structure": {"about": "In Å, with z along the outward normal. The atoms with lines are numbered, and the rest of the species and the slab's nearest atoms follow.", "cell_ang": [[10.714, 0.0, 0.0], [-5.357, 9.279, 0.0], [0.0, 0.0, 22.0]], "atoms": ["Zn1 0.00 0.00 0.00", "C2 -2.75 3.22 0.16", "C3 0.12 0.63 1.85", "C4 -2.75 4.62 0.73", "C5 0.90 1.95 1.90", "Rh6 1.35 0.81 -2.05", "Rh7 -2.69 3.13 -1.91", "H -1.84 5.18 0.45", "H -3.62 5.21 0.40", "H -2.78 4.60 1.82", "H -1.88 2.64 0.49", "H -3.66 2.67 0.45", "H 0.43 2.72 1.28", "H 0.95 2.34 2.92", "H 1.92 1.83 1.54", "H 0.61 -0.15 2.44", "H -0.90 0.74 2.23", "Rh -4.04 5.45 -2.05", "Rh -0.01 -1.53 -2.03", "Rh -1.34 5.44 -2.05", "Rh -1.37 0.81 -2.05", "Rh 2.67 1.57 -4.22", "Rh 1.33 -0.75 -4.21", "Rh 4.01 0.80 -2.05", "Rh 2.67 3.12 -2.05", "Rh -0.02 1.57 -4.21", "Rh 2.67 -1.51 -2.05", "Rh 0.00 3.12 -2.05", "Rh -4.03 0.80 -2.06", "Rh -5.38 3.12 -2.06", "Rh -4.02 3.89 -4.20", "Rh -1.36 3.88 -4.20", "Rh -2.69 1.58 -4.21"]}, "run_times": ["the ground state of a slab in VASP, in PBEsol and then RPBE and then r²SCAN (79 atoms): 1,986 s on 16 vCPUs (Intel Xeon).", "a core hole of a slab in VASP, in PBEsol and then RPBE and then r²SCAN, 7 runs (79 atoms): 1,824 to 2,538 s each on 16 vCPUs (AMD EPYC, Intel Xeon)."]}